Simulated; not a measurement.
{"material": "amorphous Ti₉₂Pb₈ oxide", "nominal_atomic_percent": {"O": 65.75, "Pb": 2.74, "Ti": 31.51}, "how_its_cells_were_made": "The learned potential PET-MAD-S 1.6 cooled 6 melts of about 100 atoms (starting temperature 2800 to 3200 K) at 61 to 71 K/ps, with its pressure corrected to DFT's, to 45% of their starting temperature, and then to 300 K in a few ps. VASP, in r²SCAN+rVV10 without spin, then relaxed each glass's atoms and volume at 0 K. Springs kept the hot anions from pairing. So fast a quench leaves more disorder than a real glass has, and the composition may really crystallise or unmix.", "cell": "Number 4 of 5. One cell's values scatter about the glass's.", "atoms_in_the_cell": {"O": 65, "Pb": 3, "Ti": 31}, "structure": {"method": "A learned potential's quench, last relaxed in r²SCAN+rVV10 by our DFT code.", "cubic_cell_side_angstrom": 10.452, "positions_angstrom": {"O": [[8.35, 8.33, 0.2], [0.32, 7.87, 1.67], [9.17, 4.98, 2.55], [6.62, 0.93, 8.94], [6.73, 8.98, 4.83], [0.96, 2.84, 6.53], [5.99, 9.48, 7.06], [4.5, 4.64, 0.31], [8.61, 7.63, 6.48], [10.09, 6.73, 8.67], [1.77, 5.22, 1.0], [8.9, 0.39, 0.03], [3.32, 4.31, 2.85], [9.11, 2.13, 8.51], [4.52, 1.24, 4.28], [4.14, 9.46, 4.85], [2.13, 7.11, 9.17], [7.88, 7.54, 2.85], [8.48, 9.76, 8.23], [5.47, 2.66, 2.3], [2.44, 1.99, 3.23], [4.25, 7.32, 0.72], [2.94, 9.42, 10.3], [5.46, 3.32, 8.6], [7.77, 3.91, 7.67], [3.09, 2.63, 7.91], [0.46, 4.25, 8.32], [7.52, 2.83, 0.33], [3.1, 3.26, 5.42], [1.5, 9.18, 3.97], [4.94, 1.26, 6.81], [4.07, 4.95, 6.99], [9.48, 5.22, 6.35], [0.12, 2.97, 1.23], [6.86, 0.66, 3.62], [9.09, 3.01, 5.32], [0.92, 0.22, 1.35], [2.68, 2.61, 0.68], [3.57, 10.37, 1.98], [1.54, 5.9, 6.57], [2.83, 6.9, 3.02], [9.19, 9.82, 5.17], [5.59, 3.52, 5.09], [7.25, 6.55, 8.78], [5.42, 8.6, 2.58], [4.17, 1.23, 9.77], [0.74, 3.93, 3.75], [3.07, 10.03, 7.81], [7.48, 5.56, 0.81], [7.74, 5.28, 4.39], [8.35, 2.41, 2.77], [8.88, 9.93, 2.51], [0.05, 1.14, 4.3], [0.88, 8.51, 6.72], [7.47, 0.89, 5.95], [0.27, 9.23, 9.6], [5.46, 5.82, 2.77], [9.75, 5.08, 10.4], [2.14, 0.68, 5.52], [0.27, 0.45, 7.14], [0.04, 6.57, 4.39], [2.66, 4.67, 9.07], [1.35, 1.07, 9.24], [6.52, 10.35, 1.17], [5.57, 9.15, 9.65]], "Pb": [[4.64, 6.38, 9.04], [4.56, 7.25, 4.56], [7.04, 5.82, 6.54]], "Ti": [[4.95, 0.1, 8.31], [7.15, 9.21, 2.98], [1.04, 5.53, 9.64], [4.68, 9.11, 0.95], [8.47, 6.56, 9.98], [9.96, 9.48, 1.16], [10.38, 6.91, 6.86], [1.68, 3.64, 1.96], [3.86, 3.15, 9.69], [7.23, 2.65, 8.97], [2.14, 4.35, 7.16], [9.56, 4.9, 4.42], [1.87, 8.83, 8.9], [3.95, 5.73, 1.71], [1.33, 2.45, 4.68], [4.66, 3.27, 6.64], [6.87, 1.67, 1.93], [2.05, 1.14, 7.45], [9.98, 0.48, 8.92], [7.35, 5.89, 2.63], [1.13, 7.5, 3.22], [7.43, 9.77, 9.87], [9.56, 3.47, 7.19], [9.02, 3.83, 1.14], [8.62, 1.38, 4.45], [2.45, 0.7, 0.57], [0.52, 9.92, 5.48], [7.88, 9.31, 6.48], [5.76, 0.23, 5.34], [3.11, 0.07, 3.85], [4.34, 3.05, 3.78]]}}, "density": {"method": "The volume that VASP's r²SCAN+rVV10 gave after the learned potential's quench.", "known_error": "It was 4% from the measured density (root mean square) in 45 oxide glasses and dense films.", "g_per_cm3": 4.57}, "thermal_conductivity": {"method": "Calculated by the harmonic theory of Allen and Feldman, in r²SCAN+rVV10 without spin, by our plane-wave PAW DFT code. That relaxed the cell's atoms again at its volume, to 0.003 eV/Å, and found its force constants by perturbation theory, at 500 eV and Γ. They were interpolated to 4×4×4 wavevectors, with the long-ranged forces of the Born charges. A mode's diffusivity sums its couplings to the others by the heat flux, and we gave that sum's delta function a Gaussian's standard deviation of 1.2 meV, which is four spacings of the lower half of the modes. The modes have Bose–Einstein statistics, and the structure is frozen at every temperature. Anharmonicity, the long free paths of sound waves, any electrons' heat and a film's interfaces are left out.", "known_error": "It usually reads low, and it failed its check on films. For about 55 bulk oxide glasses at room temperature, it gave a median 0.8 of the measured value, and 0.65 to 1.1 for eight in ten. About a quarter of those were measured as diffusivities, which we multiplied by our own heat capacities. For 19 oxide and nitride films the median was 0.8 too, but that range was 0.5 to 1.6, and it predicted the changes between one laboratory's films no better than assuming none. In–Zn and In–Ga–Zn oxides read 0.45 to 0.75, and no oxide of Hf or Zr could be checked. Other temperatures are nearly unchecked, and the cold values can be much lower still, as Si₃N₄'s was at 100 K.", "at_300_k_w_per_m_k": 1.12, "along_x_y_and_z_at_300_k_w_per_m_k": [1.18, 1.05, 1.14], "by_temperature_w_per_m_k": {"100 K": 0.469, "150 K": 0.717, "200 K": 0.9, "250 K": 1.03, "300 K": 1.12, "400 K": 1.24, "500 K": 1.3, "600 K": 1.34}}, "dielectric_response": {"method": "Perturbation theory in r²SCAN+rVV10 by our DFT code, on a shifted 2×2×2 mesh, with the ions' part from the harmonic modes at Γ. One soft mode can dominate that part in a cell.", "known_error": "These weren't themselves checked against measurements. In 356 oxide cells both constants were a median 2% above those of a method in VASP, whose static constant erred by about 25% against measured oxides. That one was 1.6 to 1.8 times too high for five of nine films with much La or Zr, and only 0.4 to 0.6 of the four highest measured constants, those of Nb₂O₅, SrTa₂O₆, LaLuO₃ and a bismuth borate.", "electronic_dielectric_constant": 5.84, "static_dielectric_constant": 37.3, "mean_born_charges_e": {"O": -2.73, "Pb": 3.55, "Ti": 5.39}}, "notes_on_the_results": {"remarks": ["One melt gave no relaxation. The relaxation stalled."]}, "run_times": ["r²SCAN+rVV10 relaxation, perturbation theory with a field and Allen–Feldman sums in our DFT code (99 atoms): 505 s on 16 vCPUs (AMD EPYC)."]}